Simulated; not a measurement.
{"series": "Guests put into the same voids of amorphous TiSi, in which only the guest changes", "guest": "In", "host": "amorphous TiSi", "what": "One extra In atom, put in turn into each cell's roomiest void and the roomiest that lies 4.5 Å or more from that, and the lowest way that was found out of the place in which it comes to rest. That can be the site of a host atom, which it has pushed away. These are single hops, often uphill or with neighbours moving too, and not a path across the film.", "method": "Plane-wave PAW DFT in our DFT code, in neutral cells at the host's own lattice, with a Gaussian smearing of 0.1 eV and no vibrational terms. r²SCAN relaxed the atoms to about 0.025 eV/Å, and ran climbing-image elastic bands to 0.06, at the one k-point (¼, ¼, ¼) and without the program's default test that a top has only one unstable direction. Its energies are single points with a search for lower electronic states, on a shifted 2×2×2 mesh, with a smooth cutoff centred on 510 eV, and are extrapolated to no smearing. PBEsol and RPBE have the same structures, scaled to the host's volume in that functional, with no relaxation or search of their own, so a very low barrier can come out negative. They start from r²SCAN's state, or for a foreign guest from V to Ni afresh, with a moment on it.", "search": "The learned potential PET-MAD-S 1.6 let the guest fall, up to six times, to any lower state that it found within 2 Å or behind a barrier under 0.3 eV. It then pulled it in up to 16 directions until it rested in a well 2 Å or more away, and relaxed up to six of those paths. r²SCAN ran up to four of the lowest. From r²SCAN's start, another learned potential then made bands to up to 32 points around the guest, and r²SCAN ran up to three of the lowest. Where r²SCAN met a lower start, both searches proposed again from there, for up to six rounds in all. r²SCAN's lowest band from the last start that moves the guest 1.8 Å or more is given, with any that ends in a well preferred. In 2 of the voids a like guest's result pointed to a much lower path or site, so its path, or its whole structure with this guest in its place, was tried too, with more rounds from any lower start. ", "definitions": "The solution energy is the cell's with the guest, less the host's and that of an atom of the guest's element. Where the host relaxed to a lower state once the guest was taken out, that state is the reference (host_settled_by_eV). The barrier is the path's top over its start, and the top over the element is the sum of those two. Any settling of the glass along the path counts in its top and end. An element's reference is its crystal, relaxed in each functional: body-centred tetragonal In. A rate is (kT/h) exp(−barrier/kT), with that prefactor assumed, for a guest that is already at the start. It ignores the hop back, and so is no rate of diffusion. Neighbours lie within 0.45 Å of the sum of the two covalent radii. Charges and volumes are Bader's, and are null where the program warned of unstable basins at or beside the guest, and for Be, whose charges proved erratic. Moments are Hirshfeld's, and in a host that is otherwise no magnet a small one on the cell alone may be an artefact. atoms_near lists those within 3.6 Å of the guest, by their x, y and z from it in Å. band is at the one k-point, and gives each image's distance of the guest from its start in Å, and its energy in eV. Of the other bands, an unfinished one was usually stopped as too high, so its top is no saddle, and one to no well ends under 0.05 eV below its top. band's_warnings are the program's own codes. estimated_change_at_a_relaxed_volume_eV comes from the pressures and the bulk modulus, and isn't included in any value.", "lab_check": "This missed its check. It rests on three loose measurements of Cu's activation energy, with a mark of 25% on average. The last probably includes the energy of solution, and our mean top over the element is 58% under it. We found no value that we could use for amorphous Ta–N, Ta–Si–N, Ti–Si–N, W–N or a carbide. In 32 scored cases in metallic glasses the same barrier was on average 53% off, and too low in all. So these single hops' barriers and rates shouldn't be taken for those of long-range diffusion. No solution energy was checked.", "known_errors": "Sites differ, so in nitrides and carbides a case's mean solution energy has a standard error of about 0.24 eV (34% of its typical size), and its mean barrier one of 0.23 eV (18%). In other hosts those are 0.16 eV (26%) and 0.18 eV (16%). A missed path leaves a barrier too high, and a missed site leaves a solution energy too high and usually its barrier too low. A settling of the glass that no run exposed counts as binding, and leaves a solution energy too low. The later rounds of the search lowered the first round's top by over 0.1 eV in 161 of 791 voids. In 5% of hops the motion across the top is chiefly the host's, so the barrier of the guest's own step may differ. In 15 cases, a search twice as hard from another seed moved 90 solution energies by a mean of 0.24 eV (31% of their mean size): 22 down and 14 up by over 0.1 eV, and at worst by 2.0. It moved 88 barriers by a mean of 0.29 eV (22% of their mean size): 22 down and 24 up by over 0.1 eV, and at worst by 2.5. It moved those 15 cases' mean barriers by a mean of 0.16 eV (12% of their mean size). Going from the one k-point to the mesh moved 1309 barriers of voids and vacancies by a mean of 0.05 eV (5% of their mean size), and a 3×3×3 mesh then moved 16 voids' barriers by a mean of 0.02 eV (1% of their mean size). VASP's r²SCAN, on the same structures, differed from 23 barriers by a mean of 0.005 eV (0.5% of their mean size). The test of a top's order left 13 voids' barriers unchanged, 12 of them in metallic glasses. Three more, in trial cells of nitrides, gave no comparison, as the repeat found a lower start. No larger cell was tried.", "the_host": {"cells": "3 periodic cells with no surface, chosen from four or five for a low energy and no strong Bragg peak, though so small a cell can be partly ordered or demixed. Learned potentials quenched them from the melt (NEP89, under 1 GPa, at about 2, 10 and 30 K/ps). The learned PET-MAD-S 1.6 annealed each briefly and kept whichever of 450 or more local disturbances, swaps of unlike atoms among them, lowered it, and r²SCAN relaxed it to about zero stress. Such a glass can still settle further, and a deposited film can be more porous, less pure or crystalline.", "atoms_in_a_cell": {"Si": 54, "Ti": 54}, "in_r²SCAN_without_spin": {"density_g_cm3": 4.21, "one_cell's_rough_bulk_modulus_GPa": 140, "states_at_the_Fermi_level_per_eV_and_atom": 0.58, "mean_Bader_charges_e": {"Si": -1.16, "Ti": 1.16}}}, "over_the_voids": {"solution_energy_eV": {"count": 6, "mean": {"r²SCAN": 1.2, "PBEsol": 1.25, "RPBE": 1.33}, "r²SCAN's_range": [1.41], "r²SCAN's_standard_error": 0.13, "methods'_agreement_beyond_0.05_eV": {"on_each_member's_sign": {"agree": 6, "disagree": 0}, "on_each_pair's_order": {"agree": 8, "disagree": 4, "too_close_to_tell": 3}}}, "barrier_eV": {"count": 6, "mean": {"r²SCAN": 1.85, "PBEsol": 1.91, "RPBE": 1.71}, "r²SCAN's_range": [1.12, 2.75], "r²SCAN's_standard_error": 0.27, "methods'_agreement_beyond_0.05_eV": {"on_each_member's_sign": {"agree": 6, "disagree": 0}, "on_each_pair's_order": {"agree": 13, "disagree": 0, "too_close_to_tell": 2}}}, "top_over_the_element_eV": {"count": 6, "mean": {"r²SCAN": 3.05, "PBEsol": 3.17, "RPBE": 3.03}, "r²SCAN's_range": [2.44, 4.11], "r²SCAN's_standard_error": 0.25, "methods'_agreement_beyond_0.05_eV": {"on_each_member's_sign": {"agree": 6, "disagree": 0}, "on_each_pair's_order": {"agree": 13, "disagree": 2}}}}, "voids": [{"cell": 1, "solution_energy_eV": {"r²SCAN": 1.41, "PBEsol": 1.29, "RPBE": 1.45}, "barrier_eV": {"r²SCAN": 1.12, "PBEsol": 1.33, "RPBE": 1.08}, "top_over_the_element_eV": {"r²SCAN": 2.53, "PBEsol": 2.63, "RPBE": 2.53}, "end_over_start_eV": {"r²SCAN": 0.69, "PBEsol": 0.93, "RPBE": 0.7}, "log10_of_the_hop's_rate_per_s": {"100 °C": {"r²SCAN": -2.2, "PBEsol": -5.1, "RPBE": -1.7, "spread": 3.4}, "400 °C": {"r²SCAN": 4.8, "PBEsol": 3.2, "RPBE": 5.0, "spread": 1.8}}, "in_r²SCAN": {"start's_distance_from_the_void_Å": 1.3, "at_the_start": {"neighbours": {"Si": {"count": 3, "shortest_Å": 2.6, "mean_Å": 2.66}, "Ti": {"count": 7, "shortest_Å": 2.72, "mean_Å": 3.0}}, "charge_e": -0.22, "volume_Å³": 19.7, "moment_μB": 0.0, "atoms_near": "Si -0.60 -0.92 2.36; Si -2.29 -0.49 -1.27; Si 0.92 2.25 -1.21; Ti 0.01 -0.86 -2.58; Ti 0.29 2.27 1.54; Ti 0.24 -2.83 0.75; Ti 2.12 -0.43 2.00; Si 2.61 -1.62 -0.21; Si 2.31 0.31 -2.07; Ti -2.79 1.45 0.38; Ti -1.40 1.88 -2.15; Si 2.71 1.68 0.36; Ti -2.75 -1.45 1.08; Si -1.40 -2.72 -1.41"}, "host_atoms_displaced_over_1_Å_at_the_start": {"Si": 3, "Ti": 2}, "rise_in_the_cell's_pressure_on_insertion_GPa": 1.88, "estimated_change_at_a_relaxed_volume_eV": {"solution_energy": -0.13, "barrier": -0.17}, "at_the_top": {"neighbours": {"Si": {"count": 4, "shortest_Å": 2.67, "mean_Å": 2.74}, "Ti": {"count": 7, "shortest_Å": 2.69, "mean_Å": 2.94}}, "charge_e": -0.56, "volume_Å³": 21.6, "moment_μB": 0.0, "atoms_near": "Si 1.20 1.79 1.59; Ti -2.33 -0.83 -1.06; Si -0.88 -0.28 2.56; Ti 0.84 2.43 -0.95; Si -0.73 0.48 -2.61; Ti 0.99 -2.14 -1.52; Si 1.81 -1.53 1.54; Ti -0.79 -2.65 1.03; Ti 2.94 0.27 -0.07; Ti -1.45 2.08 1.64; Ti -2.18 2.13 -1.59; Si -2.91 -1.15 1.63"}, "moving_most_across_the_top": "Si, 2.8 Å from the guest", "at_the_end": {"neighbours": {"Si": {"count": 4, "shortest_Å": 2.66, "mean_Å": 2.73}, "Ti": {"count": 6, "shortest_Å": 2.72, "mean_Å": 2.81}}, "charge_e": -0.54, "volume_Å³": 21.0, "moment_μB": 0.0}, "jump_Å": 2.21, "neighbours_left_behind": 4, "other_atoms_that_moved_over_1_Å": ["Si 2.4", "Si 2.1", "Si 1.8", "Ti 1.3", "Si 1.2"], "band": [[0.0, 0.0], [0.5, 0.18], [0.9, 0.69], [1.2, 0.78], [1.7, 0.74], [1.9, 0.86], [2.1, 0.86], [2.3, 1.16], [2.3, 1.02], [2.2, 1.0], [2.2, 0.77]], "other_bands'_tops_eV": ["2.01", "2.03", "1.73 (unfinished)"], "moved_with_spin": false, "rise_in_the_cell's_pressure_from_start_to_top_GPa": 0.97}}, {"cell": 1, "took_the_site_of_a_host_atom": "Si", "doubts": ["Some of these results are doubtful; see the notes after them."], "solution_energy_eV": {"PBEsol": 0.89, "RPBE": 0.81}, "barrier_eV": {"r²SCAN": 2.23, "PBEsol": 2.31, "RPBE": 1.98}, "top_over_the_element_eV": {"PBEsol": 3.2, "RPBE": 2.8}, "end_over_start_eV": {"r²SCAN": 1.94, "PBEsol": 1.82, "RPBE": 1.66}, "log10_of_the_hop's_rate_per_s": {"100 °C": {"r²SCAN": -17.2, "PBEsol": -18.3, "RPBE": -13.9, "spread": 4.4}, "400 °C": {"r²SCAN": -3.5, "PBEsol": -4.2, "RPBE": -1.7, "spread": 2.5}}, "in_r²SCAN": {"start's_distance_from_the_void_Å": 1.9, "at_the_start": {"neighbours": {"Si": {"count": 2, "shortest_Å": 2.74, "mean_Å": 2.79}, "Ti": {"count": 8, "shortest_Å": 2.7, "mean_Å": 3.0}}, "charge_e": -0.55, "volume_Å³": 22.7, "moment_μB": 0.0}, "host_atoms_displaced_over_1_Å_at_the_start": {"Si": 9, "Ti": 2}, "rise_in_the_cell's_pressure_on_insertion_GPa": 2.58, "estimated_change_at_a_relaxed_volume_eV": {"solution_energy": -0.24, "barrier": -0.28}, "at_the_top": {"neighbours": {"Si": {"count": 3, "shortest_Å": 2.57, "mean_Å": 2.72}, "Ti": {"count": 6, "shortest_Å": 2.73, "mean_Å": 2.91}}, "charge_e": -0.37, "volume_Å³": 21.8, "moment_μB": 0.0, "atoms_near": "Si 0.51 -1.60 1.94; Ti -1.61 2.12 0.56; Ti 1.90 -1.12 -1.61; Si 1.53 1.53 -1.66; Ti -1.27 -1.37 -2.07; Si 0.89 2.71 0.37; Ti 0.78 1.22 2.56; Ti -1.82 -0.07 2.36; Si -1.94 1.29 -2.22; Ti 3.04 1.16 0.62; Si -1.83 -2.85 1.01"}, "moving_most_across_the_top": "Si, 2.6 Å from the guest", "at_the_end": {"neighbours": {"Si": {"count": 4, "shortest_Å": 2.64, "mean_Å": 2.79}, "Ti": {"count": 6, "shortest_Å": 2.6, "mean_Å": 2.91}}, "charge_e": -0.32, "volume_Å³": 21.0, "moment_μB": 0.0}, "jump_Å": 2.39, "neighbours_left_behind": 5, "other_atoms_that_moved_over_1_Å": ["Si 3.4", "Si 2.3", "Si 2.0", "Ti 1.7", "Ti 1.6", "Si 1.0", "Si 1.0"], "band": [[0.0, 0.0], [0.2, 0.25], [0.3, 0.69], [0.7, 1.67], [1.3, 2.18], [1.6, 0.91], [2.2, -0.34], [2.5, -0.51], [2.0, 0.15], [2.0, 1.47], [2.4, 1.89]], "band's_warnings": ["neb_end_point"], "other_bands'_tops_eV": ["3.07 (unfinished)", "3.21 (unfinished)", "4.07 (unfinished)"], "moved_with_spin": false, "rise_in_the_cell's_pressure_from_start_to_top_GPa": 1.22}, "notes_on_the_results": {"doubts": ["Between its ends the band dips 0.5 eV below both, so the barrier isn't that of leaving the lowest state on the way."]}}, {"cell": 2, "took_the_site_of_a_host_atom": "Si", "solution_energy_eV": {"r²SCAN": 1.36, "PBEsol": 1.44, "RPBE": 1.56}, "barrier_eV": {"r²SCAN": 2.75, "PBEsol": 2.82, "RPBE": 2.53}, "top_over_the_element_eV": {"r²SCAN": 4.11, "PBEsol": 4.26, "RPBE": 4.08}, "end_over_start_eV": {"r²SCAN": 2.43, "PBEsol": 2.42, "RPBE": 2.28}, "log10_of_the_hop's_rate_per_s": {"100 °C": {"r²SCAN": -24.3, "PBEsol": -25.2, "RPBE": -21.2, "spread": 4.0}, "400 °C": {"r²SCAN": -7.4, "PBEsol": -8.0, "RPBE": -5.8, "spread": 2.2}}, "in_r²SCAN": {"start's_distance_from_the_void_Å": 1.5, "at_the_start": {"neighbours": {"Si": {"count": 4, "shortest_Å": 2.76, "mean_Å": 2.87}, "Ti": {"count": 7, "shortest_Å": 2.66, "mean_Å": 2.92}}, "charge_e": -0.37, "volume_Å³": 20.9, "moment_μB": 0.0, "atoms_near": "Ti -0.89 0.12 -2.50; Ti 1.00 -0.77 2.39; Ti -1.73 1.74 1.17; Si 2.62 0.34 0.82; Si 1.68 0.06 -2.32; Ti -1.45 -1.91 1.58; Si -0.58 2.64 -1.01; Ti 1.14 -2.34 -1.41; Si -1.47 -2.22 -1.33; Ti 1.22 2.67 1.09; Si 0.88 -3.06 1.15; Ti -3.33 -0.52 -0.40; Si -1.11 0.31 3.27"}, "host_atoms_displaced_over_1_Å_at_the_start": {"Si": 2}, "rise_in_the_cell's_pressure_on_insertion_GPa": 2.01, "estimated_change_at_a_relaxed_volume_eV": {"solution_energy": -0.14, "barrier": -0.18}, "at_the_top": {"neighbours": {"Si": {"count": 3, "shortest_Å": 2.71, "mean_Å": 2.75}, "Ti": {"count": 6, "shortest_Å": 2.61, "mean_Å": 2.88}}, "charge_e": -0.35, "volume_Å³": 21.5, "moment_μB": 0.0, "atoms_near": "Ti 0.58 -0.38 -2.52; Ti 0.28 1.73 2.02; Si -2.06 -0.01 -1.76; Si -0.28 -0.88 2.61; Si -0.58 -2.57 0.86; Ti -2.45 -0.01 1.38; Ti 2.77 -0.18 0.83; Ti 1.50 -2.58 -0.49; Si 1.98 2.35 0.34; Ti -1.53 -2.53 -1.38; Si 2.83 1.02 -1.36; Si 1.05 2.10 -2.68"}, "moving_most_across_the_top": "the guest", "at_the_end": {"neighbours": {"Si": {"count": 2, "shortest_Å": 2.62, "mean_Å": 2.69}, "Ti": {"count": 7, "shortest_Å": 2.68, "mean_Å": 2.86}}, "charge_e": -0.66, "volume_Å³": 22.4, "moment_μB": 0.0}, "jump_Å": 2.97, "neighbours_left_behind": 8, "other_atoms_that_moved_over_1_Å": ["Si 2.4", "Si 1.2"], "band": [[0.0, 0.0], [0.2, 0.12], [0.3, 0.29], [0.4, 0.66], [0.6, 1.27], [1.1, 1.93], [1.8, 2.58], [2.2, 2.73], [2.6, 2.58], [2.9, 2.51], [3.0, 2.43]], "other_bands'_tops_eV": ["2.79", "3.50 (unfinished)", "4.21 (unfinished)"], "moved_with_spin": false, "rise_in_the_cell's_pressure_from_start_to_top_GPa": 0.99}}, {"cell": 2, "took_the_site_of_a_host_atom": "Ti", "doubts": ["Some of these results are doubtful; see the notes after them."], "solution_energy_eV": {"r²SCAN": 1.31, "PBEsol": 1.38, "RPBE": 1.51}, "barrier_eV": {"r²SCAN": 1.13, "PBEsol": 1.13, "RPBE": 1.09}, "top_over_the_element_eV": {"r²SCAN": 2.44, "PBEsol": 2.51, "RPBE": 2.6}, "end_over_start_eV": {"r²SCAN": 1.1, "PBEsol": 1.11, "RPBE": 1.05}, "log10_of_the_hop's_rate_per_s": {"100 °C": {"r²SCAN": -2.3, "PBEsol": -2.4, "RPBE": -1.9, "spread": 0.5}, "400 °C": {"r²SCAN": 4.7, "PBEsol": 4.7, "RPBE": 5.0, "spread": 0.3}}, "in_r²SCAN": {"start's_distance_from_the_void_Å": 1.7, "at_the_start": {"neighbours": {"Si": {"count": 3, "shortest_Å": 2.71, "mean_Å": 2.81}, "Ti": {"count": 5, "shortest_Å": 2.66, "mean_Å": 2.82}}, "charge_e": -0.32, "volume_Å³": 21.3, "moment_μB": 0.0}, "host_atoms_displaced_over_1_Å_at_the_start": {"Si": 2, "Ti": 2}, "rise_in_the_cell's_pressure_on_insertion_GPa": 2.09, "estimated_change_at_a_relaxed_volume_eV": {"solution_energy": -0.16, "barrier": 0.01}, "at_the_top": {"neighbours": {"Si": {"count": 2, "shortest_Å": 2.54, "mean_Å": 2.55}, "Ti": {"count": 6, "shortest_Å": 2.76, "mean_Å": 2.88}}, "charge_e": -0.58, "volume_Å³": 22.7, "moment_μB": 0.0, "atoms_near": "Si -0.75 0.37 -2.40; Si 0.77 -0.67 2.35; Ti -0.39 1.77 2.08; Ti -1.53 -2.00 -1.28; Ti -0.33 2.68 -0.97; Ti 2.66 1.09 -0.07; Ti 1.96 -1.78 -1.15; Ti -1.92 -1.27 2.01; Si -0.46 -3.04 0.69; Si -3.37 -0.50 -0.34; Si 0.28 -1.76 -3.08"}, "moving_most_across_the_top": "Si, 4.5 Å from the guest", "at_the_end": {"neighbours": {"Si": {"count": 2, "shortest_Å": 2.57, "mean_Å": 2.59}, "Ti": {"count": 6, "shortest_Å": 2.77, "mean_Å": 2.89}}, "charge_e": -0.55, "volume_Å³": 22.8, "moment_μB": 0.0}, "jump_Å": 2.62, "neighbours_left_behind": 5, "other_atoms_that_moved_over_1_Å": ["Si 2.0", "Ti 1.5", "Si 1.4", "Si 1.3", "Ti 1.2"], "band": [[0.0, 0.0], [0.1, 0.05], [0.2, 0.07], [0.4, 0.12], [0.7, 0.16], [0.8, 0.46], [1.1, 0.78], [1.7, 0.83], [2.3, 1.0], [2.5, 1.06], [2.6, 0.99]], "other_bands'_tops_eV": ["1.42", "1.61 (unfinished)", "2.10 (unfinished)", "2.89 (unfinished)", "2.99 (unfinished)"], "moved_with_spin": false, "rise_in_the_cell's_pressure_from_start_to_top_GPa": -0.04}, "notes_on_the_results": {"doubts": ["The end lies under 0.05 eV below the top, on the band or in the single points, so the guest may fall straight back."]}}, {"cell": 3, "took_the_site_of_a_host_atom": "Ti", "solution_energy_eV": {"r²SCAN": 1.22, "PBEsol": 1.39, "RPBE": 1.31}, "barrier_eV": {"r²SCAN": 2.17, "PBEsol": 1.93, "RPBE": 1.93}, "top_over_the_element_eV": {"r²SCAN": 3.39, "PBEsol": 3.32, "RPBE": 3.24}, "end_over_start_eV": {"r²SCAN": 1.98, "PBEsol": 1.65, "RPBE": 1.8}, "log10_of_the_hop's_rate_per_s": {"100 °C": {"r²SCAN": -16.4, "PBEsol": -13.2, "RPBE": -13.2, "spread": 3.2}, "400 °C": {"r²SCAN": -3.1, "PBEsol": -1.3, "RPBE": -1.3, "spread": 1.8}}, "in_r²SCAN": {"start's_distance_from_the_void_Å": 2.2, "at_the_start": {"neighbours": {"Si": {"count": 4, "shortest_Å": 2.69, "mean_Å": 2.83}, "Ti": {"count": 7, "shortest_Å": 2.83, "mean_Å": 3.11}}, "charge_e": -0.04, "volume_Å³": 21.1, "moment_μB": 0.0, "atoms_near": "Si -0.70 -1.17 2.32; Ti -1.30 -1.31 -2.15; Si 2.75 0.69 -0.27; Si -1.10 1.32 -2.30; Si 1.36 2.29 1.13; Ti 1.91 -0.15 2.21; Si -2.79 0.82 -0.67; Ti 2.22 -1.69 -1.14; Ti -0.71 1.72 2.40; Ti -0.68 3.08 -0.40; Ti 0.65 -3.15 1.01; Ti -2.87 0.02 1.82"}, "host_atoms_displaced_over_1_Å_at_the_start": {"Si": 3, "Ti": 2}, "rise_in_the_cell's_pressure_on_insertion_GPa": 2.65, "estimated_change_at_a_relaxed_volume_eV": {"solution_energy": -0.25, "barrier": -0.03}, "at_the_top": {"neighbours": {"Si": {"count": 4, "shortest_Å": 2.59, "mean_Å": 2.74}, "Ti": {"count": 5, "shortest_Å": 2.7, "mean_Å": 2.83}}, "charge_e": -0.19, "volume_Å³": 20.0, "moment_μB": 0.0, "atoms_near": "Si -0.37 2.57 0.07; Ti 1.37 0.25 -2.31; Si 1.75 -1.87 -0.86; Ti -0.60 -1.79 1.97; Si 1.16 0.04 2.57; Si -1.29 -2.48 -0.42; Ti -1.27 1.09 2.33; Ti -2.84 -0.54 0.06; Ti -1.37 1.39 -2.25; Si 2.05 2.32 -0.78; Ti 2.33 -2.10 1.69; Si -2.88 2.10 -0.21"}, "moving_most_across_the_top": "Si, 3.2 Å from the guest", "at_the_end": {"neighbours": {"Si": {"count": 3, "shortest_Å": 2.58, "mean_Å": 2.63}, "Ti": {"count": 5, "shortest_Å": 2.67, "mean_Å": 2.75}}, "charge_e": -0.32, "volume_Å³": 19.4, "moment_μB": 0.0}, "jump_Å": 2.55, "neighbours_left_behind": 9, "other_atoms_that_moved_over_1_Å": ["Si 2.5", "Ti 1.3", "Si 1.1", "Ti 1.1", "Si 1.0"], "band": [[0.0, 0.0], [0.1, 0.08], [0.1, 0.04], [0.2, 0.38], [0.5, 1.06], [1.2, 1.77], [1.8, 2.0], [1.9, 2.01], [2.1, 2.23], [2.4, 2.18], [2.5, 2.07]], "other_bands'_tops_eV": ["2.81 (unfinished)", "4.06 (unfinished)"], "proposed_paths_that_gave_no_band": 2, "moved_with_spin": false, "rise_in_the_cell's_pressure_from_start_to_top_GPa": 0.15}}, {"cell": 3, "solution_energy_eV": {"r²SCAN": 1.29, "PBEsol": 1.13, "RPBE": 1.34}, "barrier_eV": {"r²SCAN": 1.72, "PBEsol": 1.94, "RPBE": 1.62}, "top_over_the_element_eV": {"r²SCAN": 3.01, "PBEsol": 3.07, "RPBE": 2.96}, "end_over_start_eV": {"r²SCAN": 1.17, "PBEsol": 1.41, "RPBE": 1.09}, "log10_of_the_hop's_rate_per_s": {"100 °C": {"r²SCAN": -10.3, "PBEsol": -13.3, "RPBE": -8.9, "spread": 4.4}, "400 °C": {"r²SCAN": 0.3, "PBEsol": -1.4, "RPBE": 1.0, "spread": 2.4}}, "in_r²SCAN": {"start's_distance_from_the_void_Å": 0.9, "at_the_start": {"neighbours": {"Si": {"count": 2, "shortest_Å": 2.67, "mean_Å": 2.7}, "Ti": {"count": 7, "shortest_Å": 2.64, "mean_Å": 2.85}}, "charge_e": -0.59, "volume_Å³": 21.6, "moment_μB": 0.0, "atoms_near": "Ti -1.31 -2.29 0.15; Si 1.69 1.32 -1.59; Ti 2.35 0.56 1.20; Si -0.75 -1.05 -2.40; Ti -0.64 0.04 2.68; Ti 0.00 2.78 -0.14; Ti -2.73 0.15 -0.86; Ti 1.72 -1.43 -1.92; Si 0.59 2.17 2.22; Ti 1.09 -2.30 2.04; Si -1.33 1.82 -2.41; Si -3.00 -0.82 1.53"}, "host_atoms_displaced_over_1_Å_at_the_start": {"Si": 6, "Ti": 4}, "rise_in_the_cell's_pressure_on_insertion_GPa": 1.99, "estimated_change_at_a_relaxed_volume_eV": {"solution_energy": -0.14, "barrier": -0.19}, "at_the_top": {"neighbours": {"Si": {"count": 3, "shortest_Å": 2.61, "mean_Å": 2.77}, "Ti": {"count": 6, "shortest_Å": 2.61, "mean_Å": 3.02}}, "charge_e": -0.27, "volume_Å³": 23.6, "moment_μB": 0.0, "atoms_near": "Si -1.35 -1.62 -1.53; Ti -0.75 2.34 0.89; Ti 1.69 -0.04 2.18; Ti 1.13 -2.25 -1.18; Si -2.08 1.32 -1.44; Si 2.79 -0.59 -0.19; Ti -1.60 -2.52 1.01; Ti -3.32 -0.41 0.03; Ti -0.14 3.03 -1.67; Ti 0.01 -0.75 -3.52"}, "moving_most_across_the_top": "the guest", "at_the_end": {"neighbours": {"Si": {"count": 3, "shortest_Å": 2.62, "mean_Å": 2.78}, "Ti": {"count": 6, "shortest_Å": 2.7, "mean_Å": 2.92}}, "charge_e": -0.22, "volume_Å³": 22.1, "moment_μB": 0.0}, "jump_Å": 2.47, "neighbours_left_behind": 4, "other_atoms_that_moved_over_1_Å": ["Si 2.8", "Si 1.4"], "band": [[0.0, 0.0], [0.1, 0.14], [0.2, 0.59], [0.3, 0.99], [0.3, 1.43], [0.3, 1.58], [0.6, 1.51], [1.2, 1.66], [1.6, 1.56], [2.3, 1.27], [2.5, 1.18]], "other_bands'_tops_eV": ["2.12", "2.40 (unfinished)", "2.56 (unfinished)", "3.35 (unfinished)", "3.66 (unfinished)"], "moved_with_spin": false, "rise_in_the_cell's_pressure_from_start_to_top_GPa": 1.05}}], "run_times": ["a search for paths on the learned potential PET-MAD-S 1.6 (109 atoms): 4,006 s on 16 vCPUs (Intel Xeon).", "r²SCAN relaxations and elastic bands in our DFT code, for a guest in a void, 19 runs (109 atoms): 27 to 137 s each on one H100.", "searches for saddles and their ends with a learned potential, and not DFT, 9 runs (109 atoms): 27 to 135 s each on one shared H100.", "searches for lower electronic states, and single points in r²SCAN, PBEsol and RPBE, in our DFT code, 7 runs (108 to 109 atoms): 35 to 107 s each on one H100.", "a search for paths on the learned potential PET-MAD-S 1.6, 3 runs (109 atoms): 1,533 to 1,989 s each on 4 vCPUs (AMD EPYC, Intel Xeon).", "r²SCAN relaxation of an element's crystal in our DFT code (1 atoms): 19 s on 8 vCPUs (AMD EPYC).", "PBEsol relaxation of an element's crystal in our DFT code (1 atoms): 16 s on 8 vCPUs (AMD EPYC).", "RPBE relaxation of an element's crystal in our DFT code (1 atoms): 20 s on 8 vCPUs (AMD EPYC).", "searches for lower electronic states, and single points in r²SCAN, PBEsol and RPBE, in our DFT code, 2 runs (108 atoms): 31 to 33 s each on one H200."]}